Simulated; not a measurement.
{"formula": "PuI3", "space_group": "R-3", "property": "altermagnetism and spin splitting", "method": {"name": "r²SCAN+rVV10", "program": "dft", "known_error": "Its classing of a given order agreed with a second analysis for all 137 antiferromagnets in our tests, so it is as sure as the calculated order and structure."}, "notes": ["These values belong to the calculated collinear order, which may well not be the real one, and another order would have others.", "The values leave out spin–orbit coupling.", "The remaining notes are on the crystal's structure and ground state.", "A partly filled 5f shell has several states in r²SCAN, and a calculation can end in one that is up to 0.1 eV per atom above the lowest, with another gap and another ranking of the magnetic orders.", "The moments on plutonium are the spins alone, without the orbital moment, which opposes the spin and is usually as large or larger. The real moments on plutonium, and their order, may be quite different, or they may vanish. With five 5f electrons plutonium's real moment is about 1 μB at most, and with six it is zero, so a larger spin here doesn't mean a larger real moment.", "r²SCAN puts the filled 5f levels of plutonium too high and the empty ones too low, so the real gap may be much wider than r²SCAN's, as it was by 1.5 to 2 eV in our tests of three dioxides.", "With spin–orbit coupling a gap in r²SCAN+rVV10 is usually too narrow, so it needn't be nearer the real one than the gap without.", "r²SCAN+rVV10 can choose the wrong magnetic order, or give one to a crystal that really has none."], "caution": "The crystal's structure or ground state is in some doubt; see the notes after the results.", "structure": {"cell": {"a": 7.703, "c": 20.757}, "sites": [["Pu", "6c", 0, 0, 0.1663], ["I", "18f", 0.001, 0.3394, 0.4151]], "relaxed_in": "r²SCAN+rVV10", "starting_structure": "a calculated one from the Alexandria database"}, "values": {"is_altermagnet": false, "largest_spin_moment_within_a_sphere_μB": 4.92}, "ground_state": {"method": "r²SCAN+rVV10", "program": "dft", "energy_above_hull_meV_per_atom": 9, "magnetic_order": "antiferromagnetic"}, "notes_on_the_results": {"notes": ["In the calculated order, spins are opposed in 2/3 of the Pu–Pu pairs at 4.45 Å. The real crystal's pattern can be another.", "It isn't an altermagnet, since a translation takes one spin's atoms to the other's, which makes the two spins' bands the same at every k-point. None of the orders that were searched is one.", "The remaining notes are on the crystal's structure and ground state.", "The crystal lies 9 meV per atom above another structure of this formula, one from the Materials Project in space group Cmcm.", "In its magnetic order, a distortion strains the crystal by up to 0.6% and shifts atoms by up to 0.02 Å, which is averaged out in the structure that is given.", "The ground state's band edges weren't searched for again with spin–orbit coupling, so its gap with that may be too wide."]}}